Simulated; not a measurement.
{"formula": "GaN", "space_group": "P6_3mc", "property": "a dopant's or impurity's charge states, levels and formation energy", "of": {"defect": "interstitial Co"}, "series": ["Guests between the atoms in GaN (P6_3mc)", "Co between the atoms in different crystals"], "results": {"r²SCAN": {"method": {"name": "r²SCAN supercell at one k-point, searched from several starting structures in PBEsol, corrected for its size, and set against HSE06's band edges, with the energies of the states that are stable or nearly so from a larger supercell of 140 atoms", "program": "VASP 6.6.1 for the supercells and the alignment of the band edges, and our DFT code for the host's permittivities, gap in HSE06 and competing phases, with our own scripts for the search, the relaxations and the size correction", "known_error": "As it's run here, against 10 measured levels of interstitials (all in Si or Ge), this method was 0.08 eV off on average, or 7% of the gap (18% at worst), where guessing mid-gap is 27% off. Any that it didn't find in the gap (2) count as at its edge. That passed our mark. The tests of the method as it's run here weren't blind: the calculation, and our rules for which values count, were refined after results on those cases had been seen, though nothing was fitted to them. Formation energies were checked only for 8 interstitial 3d metals in Si, and were 0.43 eV (16%) from measured ones on average, and mostly too low.", "formation_energies": "They are VASP's, all lowered by 0.09 eV, which is our DFT code's difference from it on single points at a charge of +1, each with its own elements. That is because VASP's PAW files here are lighter."}, "values": {"host_band_gap_in_HSE06_eV": 3.21, "stable_charges": [2, 1, 0], "transition_levels": [{"charges": "+2/+1", "above_valence_band_eV": 1.07, "below_conduction_band_eV": 2.15}, {"charges": "+1/0", "above_valence_band_eV": 3.02, "below_conduction_band_eV": 0.2}], "formation_energy_with_fermi_level_at_valence_band_top_eV": {"+3": 1.77, "+2": 1.67, "+1": 2.74, "0": 5.76, "-1": 9.43}, "formation_energy_with_fermi_level_in_mid_gap_eV": 4.35, "growth_for_these_energies": {"favours_the_defect": "most", "chemical_potentials_from_elements_at_0_K_eV": {"Co": -0.14}, "in_equilibrium_with": ["N₂ gas at 1000 K and 1 bar", "solid CoGa from the Materials Project"]}, "unpaired_electrons": {"+2": 3, "+1": 2, "0": 1}, "capture_of_a_carrier": {"charge_before": 2, "captures": "electron", "zero_phonon_line_eV": 2.15, "relaxation_energy_eV": 0.54, "mean_phonon_energy_meV": 71, "huang_rhys_factor": 7.6, "classical_barrier_to_nonradiative_capture_eV": 1.2, "emission_peak_if_radiative_eV": 1.61, "emission_width_at_300_K_eV": 0.49}}, "bader_charges": {"method": "Bader's partition of r²SCAN's density in our DFT code, on VASP's structures and spins, in units of e. They are usually much smaller than formal charges.", "by_the_cell's_charge": {"+2": {"guest": 0.95, "nearest_neighbours": [{"element": "Ga", "count": 3, "mean_charge": 1.63, "in_the_perfect_crystal": 1.67}, {"element": "N", "count": 3, "mean_charge": -1.63, "in_the_perfect_crystal": -1.67}]}, "+1": {"guest": 0.56, "nearest_neighbours": [{"element": "Ga", "count": 6, "mean_charge": 1.63, "in_the_perfect_crystal": 1.67}, {"element": "N", "count": 3, "mean_charge": -1.65, "in_the_perfect_crystal": -1.67}]}, "0": {"guest": 0.16, "nearest_neighbours": [{"element": "Ga", "count": 2, "mean_charge": 1.51, "in_the_perfect_crystal": 1.67}, {"element": "N", "count": 3, "mean_charge": -1.62, "in_the_perfect_crystal": -1.67}]}}}, "second_code": {"method": "Our DFT code repeated the stable states in r²SCAN as single points on VASP's structures and spins, with its own PAW files and its own energies of the elements. It then searched each for a lower electronic state, with the spin free and the atoms held. The structures, the band edges, any change in a larger supercell and any hydrogen-like estimate are taken from the first calculation, so those aren't checked.", "levels_above_valence_band": {"(+2/+1)": {"VASP_eV": 1.07, "dft_eV": 1.09, "difference_as_percent_of_the_gap": 0.6}, "(+1/0)": {"VASP_eV": 3.02, "dft_eV": 3.04, "difference_as_percent_of_the_gap": 0.9}}, "formation_energy_from_the_elements_in_mid_gap": {"VASP_eV": 4.29, "dft_eV": 4.2, "difference_as_percent": -2.0}, "search_by_charge": {"+2": "It found no state more than 0.05 eV lower.", "+1": "It found no state more than 0.05 eV lower.", "0": "It found no state more than 0.05 eV lower."}}}, "HSE06": {"method": {"name": "HSE06 supercell at one k-point, with the atoms relaxed from where r²SCAN left them after a search in PBEsol, and corrected for its size, with r²SCAN's changes of energy in a larger supercell of 140 atoms", "program": "Our DFT code, after the semilocal runs in VASP 6.6.1, with our own scripts for the search, the relaxations and the size correction", "known_error": "As it's run here, against 9 measured levels of interstitials (all in Si or Ge), this method was 0.13 eV off on average, or 12% of the gap (28% at worst), where guessing mid-gap is 26% off. Any that it didn't find in the gap (2) count as at its edge. That missed our pass mark, since it lacked over a fifth of the levels. It gave no value for 1 more. The tests of the method as it's run here weren't blind: the calculation, and our rules for which values count, were refined after results on those cases had been seen, though nothing was fitted to them."}, "values": {"host_band_gap_eV": 3.21, "stable_charges": [2, 1, 0], "further_charges_may_be_stable": true, "transition_levels": [{"charges": "+2/+1", "above_valence_band_eV": 1.13, "below_conduction_band_eV": 2.08}, {"charges": "+1/0", "above_valence_band_eV": null, "below_conduction_band_eV": null}]}}, "DD-RSH-CAM": {"method": {"name": "DD-RSH-CAM supercell at one k-point, with the atoms relaxed from where r²SCAN left them after a search in PBEsol, and corrected for its size, with r²SCAN's changes of energy in a larger supercell of 140 atoms", "program": "Our DFT code, after the semilocal runs in VASP 6.6.1, with our own scripts for the search, the relaxations and the size correction", "known_error": "As it's run here, against 9 measured levels of interstitials (all in Si or Ge), this method was 0.23 eV off on average, or 20% of the gap (54% at worst), and mostly too high, where guessing mid-gap is 26% off. Any that it didn't find in the gap (2) count as at its edge. That missed our pass mark, since it lacked over a fifth of the levels. It gave no value for 1 more. The tests of the method as it's run here weren't blind: the calculation, and our rules for which values count, were refined after results on those cases had been seen, though nothing was fitted to them."}, "values": {"host_band_gap_eV": 3.63, "stable_charges": [2, 1, 0], "further_charges_may_be_stable": true, "transition_levels": [{"charges": "+2/+1", "above_valence_band_eV": 2.27, "below_conduction_band_eV": 1.36}, {"charges": "+1/0", "above_valence_band_eV": null, "below_conduction_band_eV": null}], "capture_of_a_carrier": {"charge_before": 1, "captures": "hole", "zero_phonon_line_eV": 2.27, "relaxation_energy_eV": 0.66, "mean_phonon_energy_meV": 74, "huang_rhys_factor": 8.9, "classical_barrier_to_nonradiative_capture_eV": 1.0, "emission_peak_if_radiative_eV": 1.62, "emission_width_at_300_K_eV": 0.55}}}}, "formation_energy_from_the_elements_in_mid_gap": {"about": "The guest comes from its element at 0 K, and any atom that it replaces returns to its own, so no compound limits their chemical potentials. The Fermi level is in the middle of HSE06's gap, and each method has its own lowest charge there. The elements have r²SCAN's structures and magnetic orders in each method, but for weak moments and moves worth under 0.05 eV, and any change that r²SCAN found in a larger supercell is added in each. Unless it's noted otherwise, the r²SCAN and rev-vdW-DF2 values are VASP's, shifted by our DFT code's difference from it on single points in r²SCAN. The HSE06 value comes from the same code and supercells as its levels, with no dispersion forces. The rev-vdW-DF2 value comes from single points in VASP on r²SCAN's structures and spins, at each charge within 0.5 eV of the lowest in r²SCAN. HSE06's and rev-vdW-DF2's formation energies haven't been checked against measurements.", "r²SCAN": {"program": "VASP, shifted towards our DFT code", "charge": 1, "energy_eV": 4.2}, "HSE06": {"no_value": "It isn't settled in this method."}, "rev-vdW-DF2": {"program": "VASP, shifted towards our DFT code", "charge": 1, "energy_eV": 4.66}, "agreement": {"on_the_sign": "they agree", "spread_eV": 0.46, "spread_as_percent_of_the_mean_size": 10}}, "explaining_quantities": {"about": "These are for the first supercell, and the charges that came out stable, except those whose energy is only an estimate. Each functional relaxes from the last one's structure, and stops once it's predicted to gain under 8 meV more (16 in r²SCAN, after its first step), so distances may be a few hundredths of an Å off its own minimum, or still the last one's. One k-point can split bonds that should be equal, by as much as 6% for a soft centre in a narrow gap, and so a splitting of that size doesn't show a real distortion. A guest's move off its site may be false too. Orbitals are Kohn–Sham ones at the supercell's one k-point, which misses the band edges, and count from that functional's own valence-band top with no correction for the cell's charge, so they aren't transition levels. The nearest atoms needn't all be bonded.", "host_band_edges_on_r²SCAN's_structure_with_the_mean_potentials_aligned": {"r²SCAN": {"valence_band_top_eV": 0.0, "conduction_band_bottom_eV": 2.33}, "HSE06": {"valence_band_top_eV": -0.56, "conduction_band_bottom_eV": 2.65}}, "host_static_permittivity_in_r²SCAN_principal_values": [9.6, 9.6, 10.6], "r²SCAN": {"moments_and_shares": "within VASP's atomic spheres", "by_charge": {"+2": {"nearest_atoms_Å": {"N": [2.0, 2.0, 2.04, 2.49, 2.49, 2.5], "Ga": [2.33, 2.33, 2.33]}, "largest_move_of_a_host_atom_Å": 0.22, "the_cell's_moment_μB": 3, "moment_on_the_guest_μB": 2.36, "highest_filled_orbital": {"eV": -0.16, "percent_on_the_guest": 37}, "lowest_empty_orbital": {"eV": 1.06, "percent_on_the_guest": 83}}, "+1": {"nearest_atoms_Å": {"N": [2.04, 2.05, 2.05], "Ga": [2.31, 2.32, 2.32, 2.43, 2.43, 2.45]}, "largest_move_of_a_host_atom_Å": 0.16, "the_cell's_moment_μB": 2, "moment_on_the_guest_μB": 1.75, "highest_filled_orbital": {"eV": 0.98, "percent_on_the_guest": 82}, "lowest_empty_orbital": {"eV": 3.22, "percent_on_the_guest": 2}}, "0": {"nearest_atoms_Å": {"N": [1.83, 2.05, 2.05], "Ga": [2.17, 2.18]}, "largest_move_of_a_host_atom_Å": 0.19, "the_cell's_moment_μB": 1, "moment_on_the_guest_μB": 0.94, "highest_filled_orbital": {"eV": 2.19, "percent_on_the_guest": 81}, "lowest_empty_orbital": {"eV": 3.36, "percent_on_the_guest": 4}}}}, "HSE06": {"moments_and_shares": "Hirshfeld's and Voronoi's, in our DFT code", "by_charge": {"+2": {"nearest_atoms_Å": {"N": [2.0, 2.0, 2.03, 2.47, 2.47, 2.47], "Ga": [2.34, 2.34, 2.34]}, "largest_move_of_a_host_atom_Å": 0.23, "the_cell's_moment_μB": 3, "moment_on_the_guest_μB": 2.45, "highest_filled_orbital": {"eV": -0.28, "percent_on_the_guest": 1}, "lowest_empty_orbital": {"eV": 2.78, "percent_on_the_guest": 76}}, "+1": {"nearest_atoms_Å": {"N": [2.12, 2.12, 2.12, 2.42, 2.42, 2.42], "Ga": [2.25, 2.25, 2.25, 2.54, 2.55, 2.55]}, "largest_move_of_a_host_atom_Å": 0.19, "the_cell's_moment_μB": 2, "moment_on_the_guest_μB": 1.77, "highest_filled_orbital": {"eV": 0.59, "percent_on_the_guest": 70}, "lowest_empty_orbital": {"eV": 4.13, "percent_on_the_guest": 1}}}}, "DD-RSH-CAM": {"moments_and_shares": "Hirshfeld's and Voronoi's, in our DFT code", "by_charge": {"+2": {"nearest_atoms_Å": {"N": [2.03, 2.03, 2.03, 2.43, 2.43, 2.43], "Ga": [2.33, 2.33, 2.33]}, "largest_move_of_a_host_atom_Å": 0.24, "the_cell's_moment_μB": 3, "moment_on_the_guest_μB": 2.64, "highest_filled_orbital": {"eV": -0.32, "percent_on_the_guest": 0}, "lowest_empty_orbital": {"eV": 4.54, "percent_on_the_guest": 7}}, "+1": {"nearest_atoms_Å": {"N": [2.13, 2.13, 2.13, 2.4, 2.4, 2.4], "Ga": [2.25, 2.25, 2.25, 2.56, 2.56, 2.56]}, "largest_move_of_a_host_atom_Å": 0.19, "the_cell's_moment_μB": 2, "moment_on_the_guest_μB": 1.85, "highest_filled_orbital": {"eV": 0.32, "percent_on_the_guest": 60}, "lowest_empty_orbital": {"eV": 4.66, "percent_on_the_guest": 1}}}}}, "structure": {"host": {"relaxed_in": "r²SCAN", "relaxed_by": "our DFT code", "cell": {"a": 3.184, "c": 5.184}, "sites": [["Ga", "2b", "1/3", "2/3", 0], ["N", "2b", "1/3", "2/3", 0.3768]], "starting_structure": "a calculated one from the Materials Project"}, "defect_in_r²SCAN": {"supercell_vectors_Å": [[9.552, 0.0, 0.0], [4.776, 8.272, 0.0], [0.0, 0.0, 10.369]], "the_16_nearest_atoms_from_the_guest_by_charge_Å": {"+2": [["N", -0.02, 1.8, 0.87], ["N", 1.55, -0.92, 0.87], ["N", -1.59, -0.92, 0.88], ["Ga", 0.0, 1.98, -1.23], ["Ga", 1.71, -0.99, -1.23], ["Ga", -1.74, -1.0, -1.19], ["N", -1.59, 0.9, -1.69], ["N", -0.01, -1.83, -1.69], ["N", 1.58, 0.91, -1.7], ["Ga", 1.67, 0.96, 1.63], ["Ga", -1.7, 0.96, 1.62], ["Ga", -0.02, -1.96, 1.62], ["N", 3.18, 1.84, 0.88], ["N", -3.22, 1.84, 0.88], ["N", -0.02, -3.71, 0.88], ["Ga", 3.19, 1.84, -1.07]], "+1": [["N", -1.63, -0.94, 0.81], ["N", 0.01, 1.89, 0.8], ["N", 1.64, -0.93, 0.81], ["Ga", -1.68, -0.97, -1.25], ["Ga", 0.02, 1.96, -1.25], ["Ga", 1.7, -0.96, -1.25], ["Ga", -1.65, 0.96, 1.51], ["Ga", 0.01, -1.91, 1.51], ["Ga", 1.67, 0.96, 1.51], ["N", 0.01, -1.84, -1.78], ["N", -1.59, 0.93, -1.78], ["N", 1.61, 0.93, -1.79], ["N", -3.19, 1.85, 0.8], ["N", 0.01, -3.69, 0.8], ["N", 3.21, 1.85, 0.8], ["Ga", 0.01, -3.68, -1.15]], "0": [["N", -0.03, 1.81, 0.27], ["N", 1.63, -1.21, 0.31], ["N", -1.63, -1.2, 0.32], ["Ga", 1.72, 0.75, 1.1], ["Ga", -1.73, 0.75, 1.09], ["Ga", 0.0, -2.13, 1.03], ["Ga", 0.0, 1.68, -1.72], ["Ga", 1.57, -1.12, -1.66], ["Ga", -1.58, -1.12, -1.67], ["N", 1.61, 0.73, -2.31], ["N", -1.62, 0.73, -2.31], ["N", 0.0, -2.07, -2.31], ["N", -1.62, 0.74, 2.99], ["N", 1.62, 0.74, 3.0], ["N", 0.0, -2.05, 2.96], ["N", 3.21, 1.65, 0.33]]}}}, "notes": {"on all the methods": ["Charges from +3 to −1 were calculated, in a supercell of 72 atoms whose images lie 9.6 Å apart. There, at one mean-value k-point, away from Γ, VASP relaxed 79 defect structures with PBEsol, and then, with r²SCAN, the best at each charge that the defect held. A relaxation stops, often at its first step in the second functional, once it is predicted to gain under 4 meV more in the first or 8 meV in the second (16 after its first step), and that gain is counted. One that runs out of steps may have up to 50 meV left. The size correction (after Kumagai and Oba) uses a static permittivity of 9.6 to 10.6 by axis. Of the structures in PBEsol, 40 began from random places, at charges of +3, +2, +1 and 0. Where PBEsol left other forms near the best there, the lowest few were relaxed in r²SCAN too. Last, five in PBEsol began from the best structure of a nearby charge. That stage, with its finds carried to nearby charges, lowered the first supercell's own state by 0.06 eV at +1 and 0.28 eV at −1.", "Only its likeliest places and some random ones were calculated, so a lower one may have been missed.", "A guest that takes a host atom's site, and leaves that atom between the others, can count as this defect too, but the search often misses such forms. The values aren't compared with those of the two as separate defects, which may cost less.", "Only the nearest neighbours are listed, so longer bonds may be left out.", "Every value leaves out spin–orbit coupling, which in r²SCAN hardly changes the host's gap.", "The host was relaxed with its symmetry kept. On a coarser k-mesh that both codes took, VASP's gap with the supercell's PAW files differs from our DFT code's in HSE06 by −0.009 eV (−0.3%), and in DD-RSH-CAM by −0.003 eV (−0.1%).", "DD-RSH-CAM's share of exact exchange comes from the electronic permittivity in r²SCAN, and wasn't made self-consistent. Fitted to the screening in the random-phase approximation on r²SCAN's bands, its inverse range is 1.44 Å⁻¹.", "The search can still miss a lower structure. In 91 settled defects of a random sample, twelve further random starting structures at each charge that they held lowered the least energy at some Fermi level by over 0.1 eV in 11, in r²SCAN's first supercell. The median of those falls was 0.4 eV (17% of the gap), and the largest 1.9 eV. Counting unstable charges too, 27 of 424 states fell by over 0.1 eV. This record's values include no such further random structures.", "At a charge of +1 and −1, the stage with random starts replaced the search's earlier state, for a gain of under 0.5 eV. That earlier state didn't go on to any larger supercell or hybrid, where it could be the lower. ", "To scale any error here, 0.1 eV is 3.1% of this crystal's gap in HSE06. The tests and other runs of ours that the methods' notes cite mostly used earlier builds of the programs."], "on r²SCAN": ["Aligned by the mean electrostatic potential, HSE06's valence-band top lies 0.56 eV below r²SCAN's, and its conduction-band bottom 0.32 eV above r²SCAN's, whose gap is 2.33 eV with the supercell's settings. Unless it is said below, a deep level stays put while those edges move, so its depth changes by that edge's shift.", "With r²SCAN, VASP also relaxed the states that are stable or nearly so in a larger supercell, of 140 atoms whose images lie 12.2 Å apart, and corrected them likewise. That changed their energies by −0.21 eV at +3, −0.10 eV at +2, −0.04 eV at +1 and −0.03 eV at 0. The results include those changes, while the structures and the relaxation that follows a capture are the first cell's. Any other charge takes the change of the nearest one that was repeated. Counting from the valence-band top, the first cell alone gave (+2/+1) at 1.01 eV; (+1/0) at 3.01 eV.", "No negative state was found to be stable in the gap (though the crossing (0/−1) lies only 0.46 eV inside the conduction band).", "At a charge of +2, with three unpaired electrons and 81% of the atoms' spin on one Co, it has 3 N at 2.00 to 2.04 Å and 3 Ga at 2.33 Å. At a charge of +1, with two unpaired electrons and 88% of the atoms' spin on one Co, it has 3 N at 2.05 Å and 6 Ga at 2.31 to 2.45 Å. At a charge of 0, with one unpaired electron and 85% of the atoms' spin on one Co, it has 3 N at 1.83 to 2.05 Å and 2 Ga at 2.18 Å.", "From its element at 0 K, whatever else that would form, it costs 0.14 eV less.", "At a charge of +2 the defect can capture an electron from the conduction-band bottom, which frees 2.15 eV. The atoms then move, by 1.5 amu^½ Å in mass-weighted distance, and give 0.54 eV to phonons, so the emission peaks at 1.61 eV. Of that relaxation, 0.18 eV is the correction for the cell's size, mostly for the ions' polarisation beyond it. The motion and its forces are only those within the cell. By the forces that set off that motion, the phonons' mean energy is 71 meV, and so the Huang–Rhys factor is 7.6. That makes the band 0.46 eV wide at half its height in the cold, and 0.49 eV at 300 K. The two states' parabolas cross 1.2 eV up, which is the classical barrier to capture without light. Any error in HSE06's gap passes into these energies. Stiff modes rule the phonons' mean energy, so the Huang–Rhys factor is a lower bound. This isn't the light of a transition within Co's own d or f shells, which wasn't calculated. In our tests of an earlier version of this method in GaN, emission peaks were 0.15 to 0.9 eV too low, or 4 to 26% of its gap.", "Where Co has a partly filled d or f shell, its levels are less sure, since r²SCAN misplaces such a shell.", "N₂ is taken as no richer than at 1000 K and 1 bar, and all else is at 0 K.", "The size correction reaches 2.3 eV in the first supercell, so the energy at a charge of +3 is less sure. HSE06 often makes so wide a gap too narrow, by a few tenths of an eV or, in the widest, by over 2 eV, so levels may lie further from one edge or both than is given, and one just inside the true gap may be missed. The edges' error also passes into the formation energies of charged states, and of those with a shallow or localised carrier.", "The chemical potentials rest on energies at 0 K in r²SCAN, by our DFT code, of the elements, the host and any competing phases, each relaxed within its symmetry and searched for lower magnetic states in small cells. Those phases were picked from lists of known and predicted crystals by earlier calculations and learned potentials' estimates, so one may have been missed. Unmeasured cells that seem to be only the host with a little of the guest weren't counted."], "on HSE06": ["Our DFT code then relaxed the perfect cell and eight of the defect's structures in HSE06, on the same lattice. The perfect cell's atoms hardly moved. The valence-band top and the gap of 3.21 eV are HSE06's by our DFT code for the crystal's own cell, whose atoms were relaxed likewise, but on a k-mesh and with its symmetry kept. That hardly changed the gap.", "At each structure's end our DFT code searched for a lower electronic state, with the net spin free. The atoms were held in that search, so it can miss a state that is lower only once they have moved. For the states that count it found none more than 0.03 eV lower.", "With r²SCAN, VASP also relaxed the states that are stable or nearly so in a larger supercell, of 140 atoms whose images lie 12.2 Å apart, and corrected them likewise. That changed their energies by −0.21 eV at +3, −0.10 eV at +2, −0.04 eV at +1 and −0.03 eV at 0. HSE06 wasn't run in that cell, and its energies at those charges are given the same changes. Any other charge takes the change of the nearest one that was repeated.", "It isn't known whether the defect can turn negative.", "Counting from the valence-band top, the study from r²SCAN's energies, in the same gap, has (+2/+1) at 1.07 eV; (+1/0) at 3.02 eV.", "At a charge of +2, with three unpaired electrons and 82% of the atoms' spin on one Co, it has 3 N at 2.00 to 2.03 Å and 3 Ga at 2.34 Å. At a charge of +1, with two unpaired electrons and 88% of the atoms' spin on one Co, it has 6 N at 2.12 to 2.42 Å and 6 Ga at 2.25 to 2.55 Å.", "The defect's own relaxation in HSE06 gained 0.04 eV at +3, 0.01 eV at +2, 0.05 eV at +1, 0.01 eV at 0 and 0.06 eV at −1.", "Of that relaxation, 0.18 eV is the correction for the cell's size, mostly for the ions' polarisation beyond it. The motion and its forces are only those within the cell. By the forces that set off that motion, the phonons' mean energy is 71 meV, and so the Huang–Rhys factor is 9.1. That makes the band 0.51 eV wide at half its height in the cold, and 0.54 eV at 300 K. The two states' parabolas cross 0.79 eV up, which is the classical barrier to capture without light. Any error in HSE06's gap passes into these energies. Stiff modes rule the phonons' mean energy, so the Huang–Rhys factor is a lower bound. This isn't the light of a transition within Co's own d or f shells, which wasn't calculated. This hybrid's light, as it's calculated here, wasn't checked against measurement.", "Where Co has a partly filled d or f shell, its levels are less sure, since its starting structures and spins come from semilocal functionals, and a hybrid too can misplace such a shell.", "These further numbers aren't settled. By HSE06's own states, at +3, +2, +1, 0 and −1, (+1/0) lies 0.22 eV inside the conduction band.", "HSE06 often makes so wide a gap too narrow, by a few tenths of an eV or, in the widest, by over 2 eV, so levels may lie further from one edge or both than is given, and one just inside the true gap may be missed."], "on DD-RSH-CAM": ["Our DFT code then relaxed the perfect cell and eight of the defect's structures in DD-RSH-CAM, on the same lattice. The perfect cell's atoms hardly moved. The valence-band top and the gap of 3.63 eV are DD-RSH-CAM's by our DFT code for the crystal's own cell, whose atoms were relaxed likewise, but on a k-mesh and with its symmetry kept. That hardly changed the gap. DD-RSH-CAM's share of exact exchange falls from 100% at short range to 18% at long range, which is the inverse of the crystal's electronic permittivity, and is half way between at 0.3 Å.", "At each structure's end our DFT code searched for a lower electronic state, with the net spin free. The atoms were held in that search, so it can miss a state that is lower only once they have moved. At a charge of +3 the state that counts is that search's, with four unpaired electrons, and lies 1.22 eV below the state with no net spin from which the search began, which is part of its gain on relaxing. At a charge of −1 it found a state 0.12 eV lower, with a net moment of 2.0 μB, which isn't counted, since a carrier is in a band or a wide orbital there, which gains too much by exchange with itself in so small a cell.", "With r²SCAN, VASP also relaxed the states that are stable or nearly so in a larger supercell, of 140 atoms whose images lie 12.2 Å apart, and corrected them likewise. That changed their energies by −0.21 eV at +3, −0.10 eV at +2, −0.04 eV at +1 and −0.03 eV at 0. DD-RSH-CAM wasn't run in that cell, and its energies at those charges are given the same changes. Any other charge takes the change of the nearest one that was repeated.", "As the Fermi level rises through the gap, the defect's charge goes from +2 to +1, then 0. (+2/+1) lies 2.27 eV above the valence-band top and 1.36 eV below the conduction-band bottom. (+1/0) isn't settled: at a charge of 0, a further electron may well be held like the one before it, but this method can't show by how much. It isn't known whether the defect can turn negative.", "Counting from the valence-band top, the study from r²SCAN's energies, in HSE06's gap of 3.2 eV, has (+2/+1) at 1.07 eV; (+1/0) at 3.02 eV. That puts (+2/+1) 2.15 eV and (+1/0) 0.20 eV below HSE06's conduction-band bottom.", "At a charge of +2, with three unpaired electrons and 88% of the atoms' spin on one Co, it has 6 N at 2.03 to 2.43 Å and 3 Ga at 2.33 Å. At a charge of +1, with two unpaired electrons and 92% of the atoms' spin on one Co, it has 6 N at 2.13 to 2.40 Å and 6 Ga at 2.25 to 2.56 Å.", "The defect's own relaxation in DD-RSH-CAM gained 1.28 eV at +3, 0.06 eV at +2, 0.11 eV at +1, 0.02 eV at 0 and 0.24 eV at −1.", "At a charge of +1 the defect can capture a hole from the valence-band top, which frees 2.27 eV. The atoms then move, by 1.6 amu^½ Å in mass-weighted distance, and give 0.66 eV to phonons, so the emission peaks at 1.62 eV. Of that relaxation, 0.18 eV is the correction for the cell's size, mostly for the ions' polarisation beyond it. The motion and its forces are only those within the cell. By the forces that set off that motion, the phonons' mean energy is 74 meV, and so the Huang–Rhys factor is 8.9. That makes the band 0.52 eV wide at half its height in the cold, and 0.55 eV at 300 K. The two states' parabolas cross 1.00 eV up, which is the classical barrier to capture without light. Any error in DD-RSH-CAM's gap passes into these energies. Stiff modes rule the phonons' mean energy, so the Huang–Rhys factor is a lower bound. This isn't the light of a transition within Co's own d or f shells, which wasn't calculated. This hybrid's light, as it's calculated here, wasn't checked against measurement.", "Where Co has a partly filled d or f shell, its levels are less sure, since its starting structures and spins come from semilocal functionals, and a hybrid too can misplace such a shell.", "These further numbers aren't settled. By DD-RSH-CAM's own states, at +3, +2, +1, 0 and −1, (+1/0) lies 1.34 eV inside the conduction band."]}, "run_times": ["HSE06 single point, with a search for lower states, in our DFT code (72 atoms): 183 s on 8 vCPUs (AMD EPYC).", "HSE06 relaxation, with a search for lower states, in our DFT code, 2 runs (72 to 73 atoms): 93 to 478 s each on 8 vCPUs (AMD EPYC, Intel Xeon).", "HSE06 band edges of the host in our DFT code (4 atoms): 6 s on 16 vCPUs (AMD EPYC).", "HSE06 relaxation of the host's own cell in our DFT code (4 atoms): 14 s on 8 vCPUs (Intel Xeon).", "HSE06 band edges of the host in our DFT code (4 atoms): 13 s on 8 vCPUs (AMD EPYC).", "HSE06 relaxation, with a search for lower states, in our DFT code, 8 runs (73 atoms): 17 to 43 s each on one H200.", "DD-RSH-CAM single point, with a search for lower states, in our DFT code (72 atoms): 326 s on 8 vCPUs (AMD EPYC).", "DD-RSH-CAM relaxation, with a search for lower states, in our DFT code, 2 runs (72 to 73 atoms): 157 to 3,003 s each on 8 vCPUs (AMD EPYC, Intel Xeon).", "DD-RSH-CAM band edges of the host in our DFT code (4 atoms): 7 s on 16 vCPUs (AMD EPYC).", "DD-RSH-CAM relaxation of the host's own cell in our DFT code (4 atoms): 15 s on 8 vCPUs (AMD EPYC).", "DD-RSH-CAM band edges of the host in our DFT code (4 atoms): 21 s on 8 vCPUs (Intel Xeon).", "DD-RSH-CAM relaxation, with a search for lower states, in our DFT code, 8 runs (73 atoms): 36 to 182 s each on one H200.", "HSE06 single point, with a search for lower states, in our DFT code (73 atoms): 14 s on one H200.", "DD-RSH-CAM single point, with a search for lower states, in our DFT code (73 atoms): 31 s on one H200.", "HSE06 single point of a reference in our DFT code (2 atoms): 349 s on 8 vCPUs (AMD EPYC).", "r²SCAN single point, with a search for lower states, in our DFT code, 4 runs (72 to 73 atoms): 39 to 101 s each on 8 vCPUs (AMD EPYC).", "r²SCAN single point of a reference in our DFT code (2 atoms): 28 s on 8 vCPUs (AMD EPYC)."]}